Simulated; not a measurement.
{"series": "Knocking Si, kicked without its ligands, off a rearranged form of amorphous Si₃N₄ with NH₂ and NH, along the normal, after a modification (added HF)", "what_changes": "the coverage, and with it the site", "about": "These values are gathered from the members' own records, and the series may have further members that aren't given here. A pair of members is compared in the methods that have both. The methods disagree on it if two put it in opposite orders, each by more than any stated margin, and it's otherwise too close to tell if one is within that margin. Signs are counted likewise. A percentage is null where the mean size is within the margin. Agreement between methods doesn't show that they're right.", "quantities": [{"quantity": "the least kick that takes it off, in eV", "methods_and_checks": ["Molecular dynamics in r²SCAN in VASP, on few k-points, with each threshold found to within 3%. Where surfaces are compared, each has one site, chosen for its few bonds to the host, and beside a foreign atom if any is. It needn't be the easiest site. A group's atoms all get the same velocity, and the threshold for a recoil of just one of them could be quite different. A sample was searched again in other functionals. Three thresholds in r²SCAN were checked against electron-beam damage. A threshold's largest part is the energy to free an atom, which was checked by 24 elements' cohesive energies, without zero-point or spin–orbit terms. In r²SCAN those are a mean of 0.36 eV (6%) off, and the differences between elements 0.51 eV (25%), of which 94% have the right sign. The three thresholds meet the marks that were set beforehand, and those differences miss theirs, of 20%. Neither check has a surface of this sort, so it's unchecked."], "members": [{"member": "4 in the cell, or 3.4 per nm²: Si from atom 88, with 4 bonds to F and N", "note": "SiF leaves. It probably has to squeeze past another atom.", "r²SCAN": 18.5}, {"member": "8 in the cell, or 6.9 per nm²: Si from atom 56, with 4 bonds to F and N", "note": "SiF₃ leaves. Its own record lists doubts.", "r²SCAN": 20.7}]}, {"quantity": "the frozen removal energy, in eV", "methods_and_checks": ["In VASP, on few k-points. The energy to take the kicked atoms far away with every atom frozen, theirs and the slab's, as single points on the r²SCAN structure. The slab and the free atoms are each neutral, and each the lowest that a few starting spins led to. The other methods start from r²SCAN's electronic states, and only rVV10 has long-range dispersion. Nothing relaxes, so it's more than a desorption energy. It can't be measured."], "members": [{"member": "4 in the cell, or 3.4 per nm²: Si from atom 88, with 4 bonds to F and N", "r²SCAN": 18.75, "r²SCAN+rVV10": 18.91, "PBEsol": 18.97, "RPBE": 17.2, "HSE06": 19.16}, {"member": "8 in the cell, or 6.9 per nm²: Si from atom 56, with 4 bonds to F and N", "note": "Its own record lists doubts.", "r²SCAN": 20.28, "r²SCAN+rVV10": 20.44, "PBEsol": 20.15, "RPBE": 18.36, "HSE06": 20.66}], "agreement": {"margin": 0.1, "all methods": {"on_each_member's_sign": {"agree": 2, "disagree": 0}, "on_each_pair's_order": {"agree": 1, "disagree": 0}}, "r²SCAN+rVV10 against r²SCAN": {"on_each_member's_sign": {"agree": 2, "disagree": 0}, "on_each_pair's_order": {"agree": 1, "disagree": 0}, "mean_difference": 0.16, "mean_absolute_difference_as_percent_of_the_mean_size": 0.8, "mean_absolute_difference_in_changes_between_members_as_percent_of_their_mean_size": 0.0}, "PBEsol against r²SCAN": {"on_each_member's_sign": {"agree": 2, "disagree": 0}, "on_each_pair's_order": {"agree": 1, "disagree": 0}, "mean_difference": 0.045, "mean_absolute_difference_as_percent_of_the_mean_size": 0.9, "mean_absolute_difference_in_changes_between_members_as_percent_of_their_mean_size": 22.9}, "RPBE against r²SCAN": {"on_each_member's_sign": {"agree": 2, "disagree": 0}, "on_each_pair's_order": {"agree": 1, "disagree": 0}, "mean_difference": -1.74, "mean_absolute_difference_as_percent_of_the_mean_size": 8.9, "mean_absolute_difference_in_changes_between_members_as_percent_of_their_mean_size": 24.2}, "HSE06 against r²SCAN": {"on_each_member's_sign": {"agree": 2, "disagree": 0}, "on_each_pair's_order": {"agree": 1, "disagree": 0}, "mean_difference": 0.395, "mean_absolute_difference_as_percent_of_the_mean_size": 2.0, "mean_absolute_difference_in_changes_between_members_as_percent_of_their_mean_size": 2.0}}}]}